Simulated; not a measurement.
{"formula": "Sc8C3OS4", "space_group": "R-3m", "property": "orbital make-up of the electronic states", "method": {"name": "r²SCAN, with Löwdin's projections of the states", "program": "our DFT code", "known_error": "In our tests on 61 crystals, our DFT code and VASP agreed within 0.05 eV on a centre and 1 point on a share nine times in ten, but another choice of orbitals often changes a share by 10 to 60% of itself, and typically moves a centre by 0.1 eV, or by 0.3 for an early metal's d and 0.7 for a metal's p."}, "notes": ["Our DFT code projects the states on free atoms' orbitals, made orthogonal by Löwdin's method, and our own script averages over energy, so counts and shares are approximate.", "A shell's centre is the mean energy of the middle 80% of its filled states, over all its element's atoms, and its marks are the means around their 10% and 90% points. Its count includes its share of the bonds, so a formally empty shell has one too.", "What a shell has below the lowest energy that is counted, as in the 2s bands of N, O and F, is left out, so its count can be short.", "Energies are from the Fermi level, and states are counted down to −12 eV. A shell may have gaps between its marks, so its centre is a mean and needn't be a level. Weight in a distant band can pull a mark far out, and the centre too.", "Densities of states are of both spins, and are converged to about 5%, except beside narrow peaks and in dips. Those at the Fermi level are averaged over about 0.1 eV, so beside a steep edge they take in its tail.", "The rest of the states lies in shells that aren't named, such as most elements' outer s, or in no orbital, as between the atoms. Most metals' empty p shells aren't projected on, so their neighbours' counts and shares take in part of that weight.", "The d shell of Sc is wide enough to take in part of the neighbours' states, so its weight in the filled states and at the Fermi level can be too high."], "structure": {"cell": {"a": 6.864, "c": 17.555}, "sites": [["Sc", "6c", 0, 0, 0.237], ["Sc", "18h", 0.1629, 0.8371, 0.0972], ["C", "9d", 0.5, 0, 0.5], ["O", "3b", 0, 0, 0.5], ["S", "3a", 0, 0, 0], ["S", "9e", 0.5, 0, 0]], "relaxed_in": "r²SCAN", "starting_structure": "a calculated one from the Alexandria database"}, "values": {"filled_shells": {"Sc 3d": {"electrons_per_atom": 1.7, "centre_eV": -3.44, "lower_mark_eV": -7.4, "upper_mark_eV": -0.9}, "C 2p": {"electrons_per_atom": 3.5, "centre_eV": -2.56, "lower_mark_eV": -3.8, "upper_mark_eV": -1.9}, "O 2p": {"electrons_per_atom": 5.0, "centre_eV": -6.0, "lower_mark_eV": -6.6, "upper_mark_eV": -4.9}, "S 3p": {"electrons_per_atom": 4.8, "centre_eV": -4.9, "lower_mark_eV": -6.4, "upper_mark_eV": -3.1}}, "states_at_the_fermi_level_per_eV_per_atom": 0.24, "mean_states_per_eV_per_atom_in_ranges_from_the_fermi_level": {"−1.5 to 0 eV": 0.092, "−0.3 to 0 eV": 0.19, "0 to 0.3 eV": 0.32, "0 to 1.5 eV": 0.38}, "shares_at_the_fermi_level_percent": {"Sc 3d": 86, "S 3p": 5, "C 2p": 4, "O 2p": 1, "the rest": 4}, "states_at_the_fermi_level_per_eV_per_atom_of_its_element": {"Sc 3d": 0.41, "C 2p": 0.053, "O 2p": 0.03, "S 3p": 0.046}}, "ground_state": {"method": "r²SCAN", "program": "our DFT code", "energy_above_hull_meV_per_atom": 19, "magnetic_order": "none"}, "notes_on_the_results": {"notes": ["Within 1.5 eV of the Fermi level the density of states, per eV and atom and averaged over about 0.1 eV, is highest (0.61) at the upper end of that range. Within 1.5 eV of the Fermi level it is lowest (0.013) at −1.15 eV."]}, "run_times": {"this_property": ["Our DFT code, r²SCAN single point with density of states (16 atoms, 7×7×7 k-mesh, 12×12×12 k-mesh for the density of states): 20 s on 16 vCPUs (AMD EPYC)."]}}